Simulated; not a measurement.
{"formula": "AgH2As3O9", "space_group": "P-1", "property": "relaxed structure and formation energy", "method": {"name": "r²SCAN", "program": "dft", "known_error": "On oxides and halides in our tests, it missed measured formation enthalpies by 0.07 eV per atom and volumes by 1% on average. Its competing phases and elements may have used any of our builds. Put on one zero, their energies agreed within 0.13 meV per atom in nine of ten, but about one magnetic run in fifty ended in another state."}, "notes": ["The hull is built from a list of measured and predicted phases of these elements, in the same method. Most of those were relaxed by a learned potential and then loosely by DFT, which in a few left the potential's cell as it was.", "In our tests the cohesive energies of 22 transition metals missed by 0.4 eV per atom on average, and a compound carries its elements' errors in proportion.", "A label such as H1 counts that element's sites, in the structure's order.", "Our list of phases has no other structure of this formula, so none was compared.", "r²SCAN puts Cu's and Ag's filled d levels too high, so such a compound's gap is typically 0.8 to 1.5 eV too narrow, and can close."], "structure": {"cell": {"a": 7.197, "b": 7.673, "c": 7.914, "alpha": 110.82, "beta": 106.55, "gamma": 105.59}, "sites": [["Ag", "2i", 0.2012, 0.175, 0.4598], ["H", "2i", 0.1463, 0.8179, 0.8944], ["H", "2i", 0.3669, 0.6303, 0.5719], ["As", "2i", 0.1278, 0.6501, 0.3319], ["As", "2i", 0.3166, 0.1685, 0.0484], ["As", "2i", 0.3441, 0.564, 0.0234], ["O", "2i", 0.099, 0.8541, 0.4566], ["O", "2i", 0.1054, 0.5561, 0.8534], ["O", "2i", 0.1159, 0.9308, 0.8815], ["O", "2i", 0.1853, 0.316, 0.0016], ["O", "2i", 0.2174, 0.5319, 0.4637], ["O", "2i", 0.3073, 0.715, 0.2356], ["O", "2i", 0.405, 0.2095, 0.281], ["O", "2i", 0.4122, 0.4332, 0.8207], ["O", "2i", 0.4888, 0.8131, 0.0394]], "relaxed_in": "r²SCAN", "before_relaxation": {"source": "a measured one from the Crystallography Open Database", "space_group": "P-1", "cell": {"a": 7.162, "b": 7.678, "c": 7.88, "alpha": 110.72, "beta": 106.47, "gamma": 105.43}, "sites": [["Ag", "2i", 0.2053, 0.1691, 0.4601], ["H", "2i", 0.153, 0.836, 0.898], ["H", "2i", 0.332, 0.634, 0.563], ["As", "2i", 0.1264, 0.6474, 0.332], ["As", "2i", 0.3177, 0.1697, 0.0477], ["As", "2i", 0.343, 0.563, 0.0229], ["O", "2i", 0.0984, 0.8503, 0.4575], ["O", "2i", 0.1063, 0.5561, 0.8544], ["O", "2i", 0.1195, 0.9333, 0.8842], ["O", "2i", 0.1853, 0.3164, 0.0011], ["O", "2i", 0.2162, 0.5305, 0.4635], ["O", "2i", 0.3057, 0.7118, 0.235], ["O", "2i", 0.4079, 0.2109, 0.2798], ["O", "2i", 0.4141, 0.4355, 0.8217], ["O", "2i", 0.4876, 0.811, 0.0403]]}}, "values": {"formation_energy_eV_per_atom": -1.114, "energy_above_hull_meV_per_atom": 0, "cohesive_energy_eV_per_atom": 3.9, "band_gap_eV": 1.44, "gap_is_direct": false, "least_direct_gap_eV": 1.5, "density_g_per_cm3": 4.46, "volume_Å3_per_atom": 11.89, "magnetic_order": "none", "dimensions_of_bonding": 3, "is_polar": false, "nearest_neighbours_Å": {"H–O": 0.98, "As–O": 1.63, "Ag–O": 2.34}, "neighbours": {"Ag": "6 O at 2.34 to 2.70 Å [AgO₆ octahedron, uneven bonds, angles 75 to 113°]", "H1": "1 O at 0.98 Å, facing 1 O at 1.84 Å (O–H···O 160°)", "H2": "1 O at 1.02 Å, facing 1 O at 1.54 Å (O–H···O 173°)", "As1 and As2": "4 O at 1.63 to 1.73 Å [AsO₄ tetrahedron, angles 98 to 116°]", "As3": "6 O at 1.81 to 1.86 Å [AsO₆ octahedron, angles 83 to 94°]", "O1": "1 As at 1.63 Å and 2 Ag at 2.36 and 2.41 Å", "O2, O4, O6 and O9": "2 As at 1.73 to 1.86 Å (118 to 132° apart)", "O3 and O5": "1 H at 0.98 to 1.02 Å, 1 As at 1.71 to 1.72 Å and 1 Ag at 2.66 to 2.70 Å (As–O–Ag 128 to 147°)", "O7": "1 H at 1.54 Å (bonded to another atom), 1 As at 1.65 Å and 1 Ag at 2.34 Å (As–O–Ag 126°)", "O8": "2 As at 1.82 and 1.84 Å (97° apart) and 1 Ag at 2.51 Å"}, "shortest_distances_of_other_pairs_Å": {"Ag–Ag": 3.75}, "lowest_mixture_of_other_formulas": [{"formula": "AgHAs2O6", "space_group": "P2_1/c", "share_of_atoms": 0.667, "formation_energy_eV_per_atom": -1.082, "structure_is_by_analogy": true}, {"formula": "H5As3O10", "space_group": "P-1", "share_of_atoms": 0.24, "formation_energy_eV_per_atom": -1.16, "structure_is_from": "the Materials Project"}, {"formula": "As2O5", "space_group": "P2_12_12_1", "share_of_atoms": 0.093, "formation_energy_eV_per_atom": -1.209, "structure_is_from": "the Materials Project"}], "energy_above_that_mixture_meV_per_atom": -1}, "measured": ["Measured at an unlisted temperature: a = 7.162 Å, b = 7.678 Å, c = 7.880 Å, α = 110.72°, β = 106.47° and γ = 105.43° (Schwendtner and Kolitsch, Acta Crystallographica B, 2007; COD 2102805). The relaxed volume is 0.5% larger. In the measured cell, the relaxed fractional coordinates put every atom but H within 0.07 Å of its measured place, and every H within 0.26 Å. A measured place of H is often rough, above all where it was found with X-rays, which hardly see H and put it too near the atom that it is bonded to.", "Measured: volume 11.83 Å³/atom (293 K, diffraction)."], "notes_on_the_results": {"notes": ["DFT reaches this structure both by itself and after a learned potential has taken the relaxation's first steps. No distortion of lower symmetry was looked for, except any that an order of spins or orbitals brings, so the crystal may be unstable against one.", "Through its 6 O, Ag shares an edge with 1 Ag, and corners with 7 As. Through its 4 O, As1 shares corners with 3 Ag and 2 As (As–O–As 130 to 132°). Through its 4 O, As2 shares corners with 2 Ag and 2 As (As–O–As 118°). Through its 6 O, As3 shares an edge with 1 As, and corners with 2 Ag and 4 As (As–O–As 118 to 132°).", "The formation energy is relative to fcc Ag, H₂ molecules, black As (not its usual form) and O₂ molecules.", "The relaxed crystal is itself among the listed phases, one from the Materials Project, and the Materials Project or the COD lists a sample in its space group.", "No moments survive from a start with parallel spins.", "The band gap is indirect, from a point near k = (−0.19, 0.41, 0.33) to Γ. The least direct gap lies at Γ. Here k is in the reciprocal axes of the conventional cell."]}, "run_times": {"relaxation_and_ground_state": ["The learned potential PET-MAD, first guess at the structure, which DFT may not use (30 atoms): 20 s on 4 vCPUs (AMD EPYC).", "r²SCAN single point, 3 runs (30 atoms): from 14 s (36 k-points, spin-polarised) to 16 s (120 k-points) on 16 vCPUs (AMD EPYC), summing to 46 s.", "r²SCAN relaxation, 2 runs (30 atoms): 24 s (3×3×3 k-mesh, 11 steps) and 26 s (36 k-points, 10 steps) on 16 vCPUs (AMD EPYC).", "r²SCAN single point with band energies, 2 runs (30 atoms, 36 k-points): 9 s (bands at 30 k-points) and 28 s (bands at 125 k-points) on 16 vCPUs (AMD EPYC).", "Together these used 37 vCPU-minutes."]}}